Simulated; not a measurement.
{"formula": "Zn3In2Se6", "space_group": "R3", "property": "point defect", "of": {"defect": "interstitial H"}, "method": {"name": "r²SCAN+rVV10 supercell at one k-point, searched from several starting structures in PBEsol, corrected for its size, and set against HSE06's band edges", "program": "VASP 6.6.1, with our DFT code for the band edges and the permittivity, and pydefect 0.10.1 for the correction", "known_error": "Hydrogen's levels were 0.07 eV from measured ones on average in eight semiconductors; formation energies were 0.5 eV off for Schottky and Frenkel pairs, nearly all in halides, and a like calculation of neutral oxygen vacancies was 0.8 eV off."}, "notes": ["Charges from +1 to −1 were calculated, in a supercell of 55 atoms whose images lie 10.4 Å apart. There, at one mean-value k-point, away from Γ, VASP relaxed eleven defect structures with PBEsol, and then, with r²SCAN+rVV10, the best at each charge that the defect held. A relaxation stops, often at its first step in the second functional, once it is predicted to gain under 4 meV more in the first or 8 meV in the second, and that gain is counted. One that runs out of steps may have up to 50 meV left. The size correction (after Kumagai and Oba) uses a static permittivity of 9.7 to 11.1 by axis.", "H₂ is taken as no richer than at 1000 K and 1 bar, and all else is at 0 K.", "Only its likeliest places were calculated, so a lower one may have been missed. Only the nearest neighbours are listed, so longer bonds may be left out.", "The remaining notes are on the crystal's structure and ground state.", "The gap in r²SCAN+rVV10 is typically 20 to 30% too narrow, by our tests."], "structure": {"cell": {"a": 6.956, "c": 19.848}, "sites": [["Zn", "9b", 0.0016, 0.3139, 0], ["In", "3a", 0, 0, 0.1632], ["In", "3a", 0, 0, 0.4964], ["Se", "3a", 0, 0, 0.2957], ["Se", "3a", 0, 0, 0.6279], ["Se", "3a", 0, 0, 0.9503], ["Se", "9b", 0.0363, 0.3699, 0.456]], "relaxed_in": "r²SCAN+rVV10", "starting_structure": "a calculated one, made by putting other elements into a structure from the Materials Project or the Crystallography Open Database and relaxing it with the learned potential PET-OMat"}, "values": {"host_band_gap_eV": 1.88, "stable_charges": [1, -1], "transition_levels": [{"charges": "+1/-1", "above_valence_band_eV": 1.53, "below_conduction_band_eV": 0.35}], "formation_energy_with_fermi_level_at_valence_band_top_eV": {"+1": 0.4, "-1": 3.46}, "formation_energy_with_fermi_level_in_mid_gap_eV": 1.34, "growth_for_these_energies": {"favours_the_defect": "most", "chemical_potentials_from_elements_at_0_K_eV": {"H": -0.71}, "in_equilibrium_with": ["H₂ gas at 1000 K and 1 bar"]}}, "ground_state": {"method": "r²SCAN+rVV10", "program": "our DFT code", "energy_above_hull_meV_per_atom": 19, "magnetic_order": "none"}, "notes_on_the_results": {"notes": ["Aligned by the mean electrostatic potential, HSE06's valence-band top lies 0.30 eV below r²SCAN+rVV10's, and its conduction-band bottom 0.20 eV above r²SCAN+rVV10's, whose gap is 1.38 eV with the supercell's settings. Unless it is said below, a deep level stays put while those edges move, so its depth changes by that edge's shift.", "The level (+1/−1) takes more than one electron at once (negative U), and there the charge 0 lies 0.33 eV higher by a hydrogen-like estimate.", "At a charge of +1, it has 1 Se at 1.52 Å. At a charge of −1, it has 2 In at 1.92 Å."]}, "run_times": {"this_property": ["Our DFT code, r²SCAN single point, 2 runs (11 atoms): 11 s (50 k-points) and 24 s (162 k-points) on 4 vCPUs (AMD EPYC).", "Our DFT code, r²SCAN single point with band energies, 4 runs (11 atoms): from 11 s (50 k-points, bands at 3 k-points) to 28 s (81 k-points, bands at 4 k-points) on 4 vCPUs, summing to 77 s.", "Our DFT code, HSE06 single point (11 atoms, 4×4×4 k-mesh): 53 s on 16 vCPUs (AMD EPYC).", "Our DFT code, r²SCAN DFPT Γ-point phonons, permittivity and Born charges with their ground state (11 atoms, 98 k-points, further k-points of its own for the field's response): 72 s on 16 vCPUs (AMD EPYC).", "pydefect, finite-size charge corrections, 15 runs: 2 to 5 s each on 4 vCPUs, summing to 39 s.", "Its runs, timed or not, include those on the perfect crystal, and any on an element, but not those behind its hull of competing phases."]}}